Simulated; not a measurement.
{"formula": "BiSbO4", "space_group": "C2/c", "property": "the optical frequencies, with the atoms that move in each", "method": {"name": "lattice dynamics at Γ, starting from the crystal as relaxed in BEEF-vdW", "program": "VASP 6.6.1", "run_in": "BEEF-vdW", "as_run": ["VASP calculated the vibrations at Γ from displacements in BEEF-vdW, for the relaxed crystal."], "in_general": "The harmonic frequencies at the zone centre of the primitive cell are calculated in the ground state's own method and magnetic order, for a metal or an insulator. They leave out the longitudinal shift, anharmonicity and the rest of the zone, so they can't show that a crystal is stable. Against 15 or more crystals' measurements, r²SCAN's and HSE06's highest frequency was typically 2 or 3% off, more if soft. Our DFT code gives the force constants, or VASP the forces on displaced atoms, from which our own scripts take them. The scripts impose the crystal's symmetry and the acoustic sum rule, and find the modes."}, "notes": ["VASP calculated the vibrations at Γ from displacements in BEEF-vdW, for the relaxed crystal."], "structure": {"cell": {"a": 12.202, "b": 5.003, "c": 5.638, "beta": 104.49}, "sites": [["Bi", "4e", 0, 0.2366, 0.25], ["Sb", "4c", 0.25, 0.25, 0], ["O", "8f", 0.0963, 0.0923, 0.9611], ["O", "8f", 0.1857, 0.4683, 0.6899]], "relaxed_in": "BEEF-vdW", "starting_structure": "a measured one from the Crystallography Open Database"}, "values": {"lowest_optical_vibration_at_Γ_in_cm⁻¹": 54, "highest_vibration_at_Γ_without_the_longitudinal_shift_in_cm⁻¹": 700}, "notes_on_the_results": {"notes": ["Optical vibrations at Γ in cm⁻¹, each with the element that has the largest share of its kinetic energy: 54 (99% Bi), 72 (44% Bi), 112 (47% Sb), 124 (76% O), 131 (98% Bi), 139 (73% Bi), 148 (42% O), 184 (67% O), 196 (80% Sb), 202 (98% O), 221 (98% O), 237 (77% O), 242 (81% O), 253 (80% Sb), 259 (72% Sb), 306 (84% O), 307 (99% O), 348 (89% O), 359 (89% O), 364 (99% O), 378 (100% O), 387 (55% O), 415 (100% O), 439 (100% O), 478 (92% O), 516 (100% O), 550 (100% O), 557 (96% O), 571 (93% O), 603 (95% O), 638 (96% O), 674 (100% O), 700 (100% O). In a polar crystal these are the transverse frequencies.", "Each element's frequency in cm⁻¹, if one of its atoms moved in every primitive cell, all in step, with the other atoms held, as a root mean square over sites and directions: Bi 115, Sb 243 and O 430. The root mean square of all the frequencies at Γ, with the three acoustic ones as zero, is 368 cm⁻¹."]}, "run_times": {"this_calculation": ["VASP, BEEF-vdW forces in one displaced cell for Γ phonons, 18 runs (12 atoms, 100 k-points): 3.0 to 5.0 min each on 16 vCPUs, summing to 73 min."]}}